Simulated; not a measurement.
{"formula": "Ba2MgZrSe5", "space_group": "Cmc2_1", "property": "effective masses", "method": {"name": "r²SCAN+rVV10 without spin–orbit coupling or phonons, as the bare bands' conductivity masses, averaged over each edge's carriers at 300 K", "program": "The DFT code and BoltzTraP2 26.3.1", "known_error": "In our tests against HSE06 with spin–orbit coupling, r²SCAN's mean masses were 8% off for the electrons of 12 semiconductors and 13% off for the holes of nine, which were mostly too light."}, "notes": ["A carrier's mass is the harmonic mean over directions.", "The distance to the next band is the least at one k-point, among the states within 0.1 eV of the edge.", "Coordinates of k are in the reciprocal axes of the conventional cell."], "caution": "The crystal's structure or ground state is in some doubt; see the notes after the results.", "values": {"electron_mass_mₑ": 0.59, "electron_masses_by_direction_mₑ": {"along a": 0.24, "along c": 1.2, "along b": 8.0}, "electron_density_of_states_mass_mₑ": 1.1, "effective_density_of_conduction_states_at_300_K_per_cm3": 2.7e+19, "conduction_bottom_at": "zone-boundary point k = (0, 1, 0)", "distance_to_the_next_conduction_band_eV": 0.15, "hole_mass_mₑ": 1.3, "hole_masses_by_direction_mₑ": {"along b": 0.81, "along c": 1.5, "along a": 2.1}, "hole_density_of_states_mass_mₑ": 1.3, "effective_density_of_valence_states_at_300_K_per_cm3": 3.7e+19, "valence_top_at": "Γ", "distance_to_the_next_valence_band_eV": 0.03}, "structure": {"cell": {"a": 4.189, "b": 18.417, "c": 13.256}, "sites": [["Ba", "4a", 0, 0.1082, 0], ["Ba", "4a", 0, 0.1295, 0.3767], ["Mg", "4a", 0, 0.4437, 0.2363], ["Zr", "4a", 0, 0.2114, 0.6672], ["Se", "4a", 0, 0.0637, 0.6296], ["Se", "4a", 0, 0.2833, 0.0335], ["Se", "4a", 0, 0.3057, 0.3058], ["Se", "4a", 0, 0.3524, 0.6836], ["Se", "4a", 0, 0.4978, 0.9049]], "relaxed_in": "r²SCAN+rVV10", "starting_structure": "a calculated one from the Alexandria database"}, "ground_state": {"method": "r²SCAN+rVV10", "program": "dft", "energy_above_hull_meV_per_atom": 38, "magnetic_order": "none"}, "notes_on_the_results": {"notes": ["The remaining notes are on the crystal's structure and ground state.", "At its size, the gap in r²SCAN+rVV10 is typically 20 to 40% too narrow, by our tests, and can be under half the real one."]}, "run_times": {"this_property": ["r²SCAN+rVV10 single point with band energies, 6 runs (18 atoms, 20 k-points): from 16 s (bands at 28 k-points) to 2.6 min (bands at 320 k-points) on 16 vCPUs (AMD EPYC), summing to 7.5 min.", "BoltzTraP2, band interpolation and Boltzmann transport (18 atoms, 8 bands, 447 irreducible k-points): 12 s on 4 vCPUs (AMD EPYC).", "Together these used 2.0 vCPU-hours."]}}